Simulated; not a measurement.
{"reaction": "CoI(CO)4 → Co(CO)4 + I", "what": "Loss of I from tetracarbonyliodocobalt as a radical, in the gas", "ligands": {"CO": "carbonyl"}, "about": "Each species is calculated as one uncharged molecule in vacuum, in its lowest form found, whatever its form in a real solid, liquid or vapour. Molecules are chosen to fill series, and some have never been made.", "series": ["Loss of X from Co(CO)4X as a radical, in the gas"], "method": {"program": "The DFT code, in Gaussian basis sets, with all electrons and scalar relativity (X2C).", "structures": "Shapes, conformers and spins were searched with the learned potential OrbMol-v2. The lowest few of each spin were then relaxed in PBE0-D3(BJ), which also gave the harmonic vibrations. That used x2c-TZVPPall on C and H, and the energies' basis on other atoms.", "energies": "Single points on those structures, each with a search for lower electronic states, in x2c-TZVPPall (quadruple zeta from K on) with added diffuse functions, and with no counterpoise correction. Open shells are unrestricted, and so is a singlet where that lowers it. Each species has the spin that is lowest in ωB97M-V, which is the main method. ωB97M(2) is a double hybrid. Its second-order term can fail badly for a partly filled d shell, above all in the first row.", "CCSD(T)": "On restricted Hartree–Fock orbitals, in x2c-TZVPPall, plus MP2's change on going to x2c-QZVPPall with added diffuse functions. Hf to Hg instead have cc-pwCVTZ-PP and cc-pwCVQZ-PP, with core potentials. The valence is correlated, with any shells just under it, and the rest is frozen. It isn't extrapolated to a complete basis.", "thermal_terms": "An ideal gas at 1 bar, of rigid rotors with PBE0-D3(BJ)'s unscaled harmonic vibrations. The entropy of modes under about 100 cm⁻¹ is damped by Grimme's formula. Only one conformer counts, so entropies and free energies of floppy molecules are rough. All the methods share these terms, and the spin–orbit shift.", "charges_and_bond_orders": "Intrinsic charges and spin populations come from the DFT code's own form of intrinsic atomic orbitals, and bond orders are Wiberg–Mayer indices in similar orbitals.", "spin_orbit_coupling": "Its shift is that of self-consistent two-component PBE0, in a triple-zeta basis with spin–orbit core potentials on heavy atoms. A light degenerate radical has its first-order lowering instead, and a free F, Cl or Br atom has its hydride's shift plus that lowering (an atom's from the DFT code's built-in PBE atom)."}, "check_against_measurements": "On 30 measured transition metals' bond enthalpies (nearly all to F, Cl or methyl, and none of them to Zr or Hf), ωB97M-V is off by a mean of 18 kJ/mol (4.8%), and passes the marks that were set beforehand. Its changes between like molecules are 23% off, and 47 of the 49 clear ones have the right sign. The other methods' mean errors are PBE0-D3(BJ) 3.7%, r²SCAN-D4 6.2%, ωB97M(2) 5.3%, CCSD(T) 3.8% on 25. CCSD(T)'s leaves out 1 case with a free Cu atom or opposed spins, withheld by a rule made after this check showed that such values can be far off.", "check_of_the_search": "Of 139 random reactions that were searched again, with 2.5 times the effort and other random starts, 0 of 263 species and 2 of 32 saddles came out over 4 kJ/mol lower. The largest fall in a barrier was 41 kJ/mol (13%). The reaction enthalpies moved by a mean of 0.1 kJ/mol (0.04%). That leaves out 1 whose repeat hadn't ended.", "doubts": ["Some of these results are doubtful; see the notes after them."], "products_less_reactants": {"enthalpy_at_298_K_kJ_per_mol": {"ωB97M-V": 139.1, "PBE0-D3(BJ)": 150.1, "r²SCAN-D4": 158.5, "ωB97M(2)": 194.2, "CCSD(T)": 166.9}, "agreement": "The 5 values agree on its sign. They span 55 kJ/mol, or 40% of ωB97M-V's.", "its_parts_kJ_per_mol": {"ωB97M-V electronic energy": 173.1, "spin–orbit shift": -30.0, "PBE0-D3(BJ) zero-point energy": -6.1, "heating to 298 K": 2.0}, "PBE0-D3(BJ)_entropy_at_298_K_J_per_mol_K": 143, "ωB97M-V_Gibbs_energy_at_1_bar_kJ_per_mol": {"298 K": 96, "500 K": 67, "700 K": 37}, "D3(BJ)_dispersion's_part_of_PBE0's_value_kJ_per_mol": 14.0}, "the_broken_bond_in_PBE0-D3(BJ)": {"ligand": "I", "distances_Å": {"Co–I": 2.583}, "bond_order": 0.5, "relaxed_force_constant_N_per_m": 135, "ligand's_intrinsic_charge_e": -0.26, "ligand's_Bader_charge_e": -0.29, "electronic_energy_to_part_the_unrelaxed_fragments_kJ_per_mol": 196, "their_relaxation_afterwards_kJ_per_mol": {"the rest": -13, "the ligand": 0}}, "ceilings_on_the_rate": {"method": "A rough ceiling, as no path was searched: the equilibrium constant, times the rate at which the two products would rejoin if every collision of hard spheres 5 Å across did so, and at most kT/h. A barrier to rejoining, a change of spin or the need to line up makes the real rate lower, perhaps by powers of ten. It's the forward rate alone, in the high-pressure limit, so a small molecule at a reactor's pressure can be far slower, and a surface far faster. The rates aren't checked against measurements, and an error of 10 kJ/mol changes one 8-fold at 300 °C. The methods share their entropies, whose error can be tenfold too, and isn't in the spread.", "200 °C": {"log10_of_the_rate_per_s": {"ωB97M-V": 1.9, "PBE0-D3(BJ)": 0.6, "r²SCAN-D4": -0.3, "ωB97M(2)": -4.2, "CCSD(T)": -1.2}, "spread_across_methods_in_powers_of_ten": 6.1, "in_ωB97M-V": {"set_by": "the products' parting", "ΔH_kJ_per_mol": 139, "log10_of_the_prefactor_of_exp(−ΔH/RT)_per_s": 17.2}}, "300 °C": {"log10_of_the_rate_per_s": {"ωB97M-V": 4.5, "PBE0-D3(BJ)": 3.5, "r²SCAN-D4": 2.7, "ωB97M(2)": -0.5, "CCSD(T)": 2.0}, "spread_across_methods_in_powers_of_ten": 5.0, "in_ωB97M-V": {"set_by": "the products' parting", "ΔH_kJ_per_mol": 139, "log10_of_the_prefactor_of_exp(−ΔH/RT)_per_s": 17.2}}, "400 °C": {"log10_of_the_rate_per_s": {"ωB97M-V": 6.4, "PBE0-D3(BJ)": 5.5, "r²SCAN-D4": 4.9, "ωB97M(2)": 2.1, "CCSD(T)": 4.2}, "spread_across_methods_in_powers_of_ten": 4.3, "in_ωB97M-V": {"set_by": "the products' parting", "ΔH_kJ_per_mol": 139, "log10_of_the_prefactor_of_exp(−ΔH/RT)_per_s": 17.1}}}, "species": [{"species": "CoI(CO)4", "name": "tetracarbonyliodocobalt", "formula": "C4CoIO4", "spin": "singlet", "spins_tried": ["singlet", "triplet"], "starts_relaxed": {"by the learned potential": 34, "by DFT, until clearly higher": 7}, "in_PBE0-D3(BJ)": {"bonds_to_the_centre": [{"ligand": "I", "count": 1, "distances_Å": {"Co–I": 2.583}, "bond_order": 0.5, "relaxed_force_constant_N_per_m": 135, "ligand's_intrinsic_charge_e": -0.26}, {"ligand": "CO", "count": 3, "distances_Å": {"Co–C": 1.805}, "bond_order": 0.62, "relaxed_force_constant_N_per_m": 209, "ligand's_intrinsic_charge_e": -0.11}, {"ligand": "CO", "count": 1, "distances_Å": {"Co–C": 1.75}, "bond_order": 0.78, "relaxed_force_constant_N_per_m": 312, "ligand's_intrinsic_charge_e": -0.04}], "angles_degrees": {"C–Co–C": [94, 119, 120], "C–Co–I": [86, 180]}, "centre's_charge_e": {"intrinsic": 0.64, "Bader": 0.62}, "dipole_moment_D": 2.56, "highest_filled_level_eV": -7.09, "orbital_gap_eV": 4.44, "zero_point_energy_kJ_per_mol": 90.8, "entropy_at_298_K_J_per_mol_K": 447, "strongest_harmonic_infrared_bands_[cm⁻¹,km/mol]": [[378, 18], [456, 37], [590, 230], [2156, 2291], [2213, 370]], "atoms_Å": "Co 0.000 0.000 0.000; I 0.084 -1.498 -2.102; C -1.479 -0.936 0.440; O -2.406 -1.525 0.714; C 1.626 -0.681 0.387; O 2.645 -1.111 0.628; C -0.132 1.380 -1.156; O -0.213 2.243 -1.884; C -0.056 1.013 1.426; O -0.091 1.667 2.350"}}, {"species": "Co(CO)4", "name": "tetracarbonylcobalt", "formula": "C4CoO4", "spin": "doublet", "⟨S²⟩_in_ωB97M-V": 0.78, "starts_relaxed": {"by the learned potential": 16, "by DFT, until clearly higher": 2}, "in_PBE0-D3(BJ)": {"bonds_to_the_centre": [{"ligand": "CO", "count": 3, "distances_Å": {"Co–C": 1.809}, "bond_order": 0.68, "relaxed_force_constant_N_per_m": 240, "ligand's_intrinsic_charge_e": -0.17}, {"ligand": "CO", "count": 1, "distances_Å": {"Co–C": 1.819}, "bond_order": 0.69, "relaxed_force_constant_N_per_m": 206, "ligand's_intrinsic_charge_e": -0.15}], "angles_degrees": {"C–Co–C": [98, 99, 118]}, "centre's_charge_e": {"intrinsic": 0.67, "Bader": 0.63}, "centre's_intrinsic_spin_population": 0.98, "dipole_moment_D": 0.36, "highest_filled_level_eV": -7.06, "orbital_gap_eV": 3.74, "zero_point_energy_kJ_per_mol": 84.7, "entropy_at_298_K_J_per_mol_K": 410, "strongest_harmonic_infrared_bands_[cm⁻¹,km/mol]": [[446, 22], [482, 23], [516, 185], [2121, 2592], [2133, 753]], "atoms_Å": "Co 0.000 0.000 0.000; C -1.481 -0.286 1.000; O -2.416 -0.495 1.609; C 1.608 -0.307 0.771; O 2.618 -0.530 1.238; C -0.090 1.251 -1.305; O -0.149 2.009 -2.148; C -0.088 -1.485 -1.046; O -0.144 -2.411 -1.698"}}, {"species": "I", "name": "iodine atom", "formula": "I", "smiles": "[I]", "spin": "doublet", "⟨S²⟩_in_ωB97M-V": 0.753}], "notes_on_the_results": {"doubts": ["ωB97M-V's reaction energy is 28 kJ/mol below CCSD(T)'s 201 (both electronic), so the main value is unsure.", "The reaction energy by ωB97M(2) lies 36 kJ/mol outside the range of ωB97M-V, PBE0-D3(BJ) and r²SCAN-D4. Either side may be wrong, as where one determinant describes a species badly.", "CCSD(T) is unsure for CoI(CO)4, whose T1 diagnostic is 0.046."]}, "run_times": ["search over shapes, conformers and spins, with the learned potential OrbMol-v2, 2 runs (9 to 10 atoms): 46 to 84 s each on 4 vCPUs (AMD EPYC).", "PBE0-D3(BJ) relaxations and vibrations, in the DFT code (10 atoms): 3,677 s on 8 vCPUs (Intel Xeon).", "single points in four functionals, with PBE0's charges and bond orders, in the DFT code (10 atoms): 479 s on 8 vCPUs (AMD EPYC).", "PBE0-D3(BJ) relaxations and vibrations, in the DFT code, 2 runs (1 to 9 atoms): 6 to 779 s each on 4 vCPUs (AMD EPYC).", "single points in four functionals, with PBE0's charges and bond orders, in the DFT code, 2 runs (1 to 9 atoms): 7 to 145 s each on 4 vCPUs (AMD EPYC).", "PBE0 single points without and with spin–orbit coupling, in the DFT code, 3 runs (1 to 10 atoms): 4 to 139 s each on 4 vCPUs (AMD EPYC).", "CCSD(T) in a triple-zeta basis, and MP2 in a quadruple-zeta one, in the DFT code (10 atoms): 628 s on 16 vCPUs (AMD EPYC).", "CCSD(T) in a triple-zeta basis, and MP2 in a quadruple-zeta one, in the DFT code, in which at least one calculation stopped for want of memory (9 atoms): 637 s on 16 vCPUs (AMD EPYC).", "CCSD(T) in a triple-zeta basis, and MP2 in a quadruple-zeta one, in the DFT code (9 atoms): 1,390 s on 32 vCPUs (AMD EPYC).", "CCSD(T) in a triple-zeta basis, and MP2 in a quadruple-zeta one, in the DFT code (1 atoms): 5 s on 4 vCPUs (AMD EPYC).", "PBE0-D3(BJ) single points of the two unrelaxed fragments, in the DFT code (9 atoms): 20 s on 4 vCPUs (AMD EPYC)."]}